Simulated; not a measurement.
{"series": "Ta adatoms on Si(111), with different endings", "what_changes": "the surface's ending", "about": "These values are gathered from the members' own records, and the series may have further members that aren't given here. A pair of members is compared in the methods that have both. The methods disagree on it if two put it in opposite orders, each by more than any stated margin, and it's otherwise too close to tell if one is within that margin. Signs are counted likewise. A percentage is null where the mean size is within the margin. Agreement between methods doesn't show that they're right.", "quantities": [{"quantity": "adsorption energy, in eV", "methods_and_checks": ["Plane-wave PAW in the DFT code. Sites and paths were searched on a learned potential that was corrected to each member's first method, and were converged in every semilocal one, while any hybrid's values are single points. An adsorption energy is from the clean slab and the free atom, and is negative where the atom binds. Against 26 measured adsorption energies of metal atoms, nearly all on metals, r²SCAN+rVV10's median error is 26% (0.53 eV; always guessing the measured median gives 15%), and it binds too strongly in 21. That misses our mark of 10%."], "members": [{"member": "Si(111), with one CH₃ on each top Si atom", "note": "Its own record lists a doubt, and the adatom is only metastable on the surface. A rearranged structure has an adsorption energy of -4.31 eV in r²SCAN+rVV10. The search's lowest site has opened a bond of the surface's caps. A separate start, with the atom inside one of the surface's bonds to H, ended with one C–H bond open, 0.66 eV lower in r²SCAN+rVV10. So any barriers are those of a metastable adatom, and the barrier to that reaction wasn't calculated. Any adsorption energy in this series is that of the opened structure.", "r²SCAN+rVV10": -4.24, "rev-vdW-DF2": -4.117, "PBEsol": -4.715}, {"member": "Si(111), with one F on each top Si atom", "note": "Its own record lists a doubt, and the adatom is only metastable on the surface. A rearranged structure has an adsorption energy of -6.15 eV in r²SCAN+rVV10.", "r²SCAN+rVV10": -3.5, "HSE06+D3(BJ)": -3.252}, {"member": "Si(111), with one H on each top Si atom", "note": "Its own record lists a doubt, and the adatom is only metastable on the surface. A rearranged structure has an adsorption energy of -4.90 eV in r²SCAN+rVV10. Its lowest site has opened a bond of the surface's caps.", "r²SCAN+rVV10": -4.462, "rev-vdW-DF2": -4.504, "PBEsol": -5.547, "HSE06+D3(BJ)": -4.361}], "agreement": {"margin": 0.02, "all methods": {"on_each_member's_sign": {"agree": 3, "disagree": 0}, "on_each_pair's_order": {"agree": 2, "disagree": 0}}, "rev-vdW-DF2 against r²SCAN+rVV10": {"on_each_member's_sign": {"agree": 2, "disagree": 0}, "on_each_pair's_order": {"agree": 1, "disagree": 0}, "mean_difference": 0.0405, "mean_absolute_difference_as_percent_of_the_mean_size": 1.9, "mean_absolute_difference_in_changes_between_members_as_percent_of_their_mean_size": 74.3}, "PBEsol against r²SCAN+rVV10": {"on_each_member's_sign": {"agree": 2, "disagree": 0}, "on_each_pair's_order": {"agree": 1, "disagree": 0}, "mean_difference": -0.78, "mean_absolute_difference_as_percent_of_the_mean_size": 17.9, "mean_absolute_difference_in_changes_between_members_as_percent_of_their_mean_size": 274.8}, "HSE06+D3(BJ) against r²SCAN+rVV10": {"on_each_member's_sign": {"agree": 2, "disagree": 0}, "on_each_pair's_order": {"agree": 1, "disagree": 0}, "mean_difference": 0.175, "mean_absolute_difference_as_percent_of_the_mean_size": 4.4, "mean_absolute_difference_in_changes_between_members_as_percent_of_their_mean_size": 15.3}}}]}